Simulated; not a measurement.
{"formula": "C28H16Cu2F8N2O10", "space_group": "P-1", "property": "refractive index and optical absorption", "method": {"name": "r²SCAN+rVV10 by independent particles, moved to HSE06's gap, without excitons, local fields, phonons or spin–orbit coupling", "program": "dft", "known_error": "We have no test on magnets, and in our tests on 54 other crystals with direct gaps over 1.2 eV, it missed the refractive index measured below the gap by 3% on average."}, "notes": ["The onsets share the error of HSE06's gap. In our tests on nine magnetic oxides of copper, HSE06's gap was always wider than the measured one, by 1.4 eV on average.", "Coordinates of k are in the reciprocal axes of the conventional cell.", "The remaining notes are on the crystal's structure and ground state.", "r²SCAN binds monovalent Cu in oxides too weakly against divalent Cu and the metal, by about 0.1 eV for each Cu atom in our test against measurement. So it makes Cu₂O unstable against CuO and Cu, though the real one is stable.", "Without a U, the gap in r²SCAN+rVV10 of a compound with moments on an open d shell can be several times too narrow.", "r²SCAN+rVV10 can choose the wrong magnetic order, or give one to a crystal that really has none."], "caution": "Some of these results are doubtful; see the notes after them.", "structure": {"cell": {"a": 7.213, "b": 8.361, "c": 11.758, "alpha": 100.68, "beta": 99.96, "gamma": 105.11}, "sites": [["N", "2i", 0.1335, 0.2524, 0.3117], ["H", "2i", 0.051, 0.9739, 0.8019], ["H", "2i", 0.0825, 0.8539, 0.9795], ["H", "2i", 0.047, 0.8376, 0.322], ["H", "2i", 0.0979, 0.3842, 0.9316], ["H", "2i", 0.2229, 0.5869, 0.0275], ["H", "2i", 0.2844, 0.903, 0.3575], ["H", "2i", 0.3036, 0.6261, 0.2428], ["H", "2i", 0.3179, 0.4879, 0.4109], ["Cu", "2i", 0.1612, 0.1419, 0.4468], ["C", "2i", 0.0068, 0.2268, 0.1056], ["C", "2i", 0.023, 0.159, 0.2041], ["C", "2i", 0.0955, 0.4742, 0.0113], ["C", "2i", 0.1085, 0.3974, 0.1162], ["C", "2i", 0.2195, 0.4157, 0.6591], ["C", "2i", 0.2199, 0.4932, 0.2284], ["C", "2i", 0.2301, 0.4172, 0.3232], ["C", "2i", 0.2949, 0.7261, 0.6467], ["C", "2i", 0.3156, 0.605, 0.7108], ["C", "2i", 0.3574, 0.0264, 0.6178], ["C", "2i", 0.3853, 0.9013, 0.6908], ["C", "2i", 0.4317, 0.6669, 0.8264], ["C", "2i", 0.4717, 0.1605, 0.1266], ["C", "2i", 0.4939, 0.0456, 0.195], ["O", "2i", 0.1348, 0.3316, 0.7218], ["O", "2i", 0.1652, 0.9383, 0.3327], ["O", "2i", 0.1791, 0.0113, 0.5695], ["O", "2i", 0.2387, 0.3643, 0.5546], ["O", "2i", 0.5033, 0.1342, 0.6061], ["F", "2i", 0.1806, 0.6725, 0.5365], ["F", "2i", 0.3573, 0.1056, 0.0162], ["F", "2i", 0.3998, 0.8804, 0.1467], ["F", "2i", 0.4597, 0.5612, 0.8947]], "relaxed_in": "r²SCAN+rVV10", "starting_structure": "a measured one from the Crystallography Open Database"}, "values": {"refractive_index_at_long_wavelengths": 1.69, "electronic_permittivity": 2.86, "refractive_index_at_589_nm": 1.72, "refractive_index_at_589_nm_by_polarisation": {"at 19° from a": 1.52, "at 58° from c": 1.79, "at 37° from b": 1.83}, "birefringence_at_long_wavelengths": 0.289, "birefringence_at_589_nm": 0.313, "abbe_number": 36, "onset_of_direct_absorption_at_1_per_μm_eV": 4.24, "onset_above_band_gap_eV": 0.14, "onset_of_direct_absorption_at_10_per_μm_eV": 5.68, "direct_absorption_at_589_nm_per_μm": 0, "efficiency_of_an_ideal_solar_cell_0.5_μm_thick_by_direct_absorption_percent": 0.0}, "ground_state": {"method": "r²SCAN+rVV10", "program": "dft", "energy_above_hull_meV_per_atom": 275, "magnetic_order": "ferromagnetic", "kind_of_order_is_decided_in_this_method": false}, "notes_on_the_results": {"notes": ["Every transition is moved up by 2.14 eV, which makes the least direct gap 4.24 eV, as in HSE06. The band gap in HSE06 is 4.11 eV, and without a phonon or the flip of a spin nothing is absorbed between the two.", "The transition across r²SCAN+rVV10's least direct gap, at the zone-boundary point k = (0, 0.5, −0.5), is weak: its Kane energy 2|p|²/m is 0.05 eV, as a mean over polarisations. The first transition at that point whose mean Kane energy is 1 eV or more lies 2.05 eV higher.", "Some polarisation reaches 1 per μm at 4.24 eV, but from 4.41 to 4.61 eV none does, and only at 5.73 eV do they all. The first polarisation lies at 49° from b and the last at 25° from a, 35° apart. In between, the strongest absorption falls back to 0.00 per μm, at 4.51 eV.", "Up to 11 eV, the mean ε₂, smoothed by 0.1 eV, has peaks of 0.32 at 5.1 eV, 0.71 at 5.8 eV and 4.5 at 7.1 eV.", "The shift exceeds the gap that it corrects, so the strength of the absorption near the edge is uncertain. Where that absorption is strong, the index is uncertain too, even at long wavelengths. In a magnet one shift for all transitions is crude, and those within an ion's own shell, which colour many such crystals, are missing. Local fields would lower the index and the absorption most for light polarised perpendicular to its layers. In our tests on four layered semiconductors, that index less the one within the layers was 0.2 to 0.6 too high, so a large birefringence may be half the real one, and a small one many times too small or of the wrong sign.", "A weaker band lies below the main absorption, and the onset at 1 per μm may be either's.", "The remaining notes are on the crystal's structure and ground state.", "Its volume ends 5% smaller than in the measured structure from which it began. The calculation leaves out thermal and zero-point expansion.", "The magnetic order is undecided, since the lowest states are too close to rank with confidence.", "The gap depends on the order: in r²SCAN+rVV10 and on the same k-points, another state, with opposed spins and no net moment, has a gap that is 0.05 eV wider."]}, "run_times": {"this_property": ["HSE06 single point with band energies (66 atoms, 18 k-points, bands at 7 k-points, spin-polarised): 92 s on 32 vCPUs (AMD EPYC).", "r²SCAN+rVV10 single point with independent-particle optics (66 atoms, 60 k-points, 306 bands, k·p interpolation between the k-points, spin-polarised): 3.5 min on 16 vCPUs (AMD EPYC).", "r²SCAN+rVV10 single point with independent-particle optics (66 atoms, 60 k-points, 1 k-point for the optics, 86 empty bands, spin-polarised): 2.7 min on 16 vCPUs (AMD EPYC).", "Together these used 2.5 vCPU-hours."]}}